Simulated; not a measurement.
{"formula": "BaPdS2", "space_group": "Cmcm", "property": "infrared spectrum", "method": {"name": "r²SCAN+rVV10, from the harmonic vibrations at Γ and the Born charges, with the response to a field in r²SCAN", "program": "dft", "known_error": "In our tests of r²SCAN on 200 measured infrared and Raman lines of 41 crystals, half of the frequencies were within 1.6% and nine in ten within 7%, soft ones worst, but no intensity was compared with a measurement."}, "notes": ["By symmetry, the optical modes are 3Ag + 3B1g + B2g + 2B3g, seen in Raman spectra alone; 3B1u + 4B2u + 3B3u, seen in infrared spectra alone; and 2Au, seen in neither.", "The lines are at their harmonic, transverse frequencies. Stability away from Γ wasn't calculated. Intensities are areas, averaged over directions and for a mole of the formula as it's written. A relative one has the largest as 100, and is null where symmetry forbids the line. Brackets give the direction of the field that is absorbed. Only the main shares of the kinetic energy are given. A line with no motion named may still stretch bonds."], "caution": "Some of these results are doubtful; see the notes after them.", "values": {"infrared_active_lines": 10, "strongest_line_cm-1": 273, "its_intensity_km_per_mol": 223, "total_intensity_km_per_mol": 872, "highest_polar_longitudinal_frequency_cm-1": 334, "lines": [{"frequency_cm-1": 57, "symmetry": "B1g", "relative_intensity": null, "raman_active": true, "kinetic_energy": "Ba 89%"}, {"frequency_cm-1": 58, "symmetry": "B1u (∥ c)", "relative_intensity": 37, "raman_active": false, "kinetic_energy": "Ba 54%, Pd 35%"}, {"frequency_cm-1": 60, "symmetry": "B3u (∥ a)", "relative_intensity": 60, "raman_active": false, "kinetic_energy": "Ba 47%, Pd 28%, S 24%"}, {"frequency_cm-1": 64, "symmetry": "B3g", "relative_intensity": null, "raman_active": true, "kinetic_energy": "Ba 100%"}, {"frequency_cm-1": 84, "symmetry": "Ag", "relative_intensity": null, "raman_active": true, "kinetic_energy": "Ba 87%"}, {"frequency_cm-1": 89, "symmetry": "B1u (∥ c)", "relative_intensity": 8, "raman_active": false, "kinetic_energy": "Pd 88%"}, {"frequency_cm-1": 96, "symmetry": "B2u (∥ b)", "relative_intensity": 28, "raman_active": false, "kinetic_energy": "Pd 50%, Ba 47%"}, {"frequency_cm-1": 119, "symmetry": "Au", "relative_intensity": null, "raman_active": false, "kinetic_energy": "Pd 60%, S 40%"}, {"frequency_cm-1": 180, "symmetry": "B1g", "relative_intensity": null, "raman_active": true, "kinetic_energy": "S 89%"}, {"frequency_cm-1": 186, "symmetry": "B2u (∥ b)", "relative_intensity": 19, "raman_active": false, "kinetic_energy": "Pd 60%, S 38%"}, {"frequency_cm-1": 208, "symmetry": "B3u (∥ a)", "relative_intensity": 2, "raman_active": false, "kinetic_energy": "S 88%"}, {"frequency_cm-1": 219, "symmetry": "B2g", "relative_intensity": null, "raman_active": true, "kinetic_energy": "S 100%", "motion": "stretches Pd–S"}, {"frequency_cm-1": 226, "symmetry": "Ag", "relative_intensity": null, "raman_active": true, "kinetic_energy": "S 87%"}, {"frequency_cm-1": 239, "symmetry": "Au", "relative_intensity": null, "raman_active": false, "kinetic_energy": "S 60%, Pd 40%", "motion": "stretches Pd–S"}, {"frequency_cm-1": 247, "symmetry": "B2u (∥ b)", "relative_intensity": 27, "raman_active": false, "kinetic_energy": "S 86%"}, {"frequency_cm-1": 262, "symmetry": "B1u (∥ c)", "relative_intensity": 94, "raman_active": false, "kinetic_energy": "S 58%, Pd 42%", "motion": "stretches Pd–S"}, {"frequency_cm-1": 267, "symmetry": "B1g", "relative_intensity": null, "raman_active": true, "kinetic_energy": "S 100%", "motion": "stretches Pd–S"}, {"frequency_cm-1": 267, "symmetry": "B3g", "relative_intensity": null, "raman_active": true, "kinetic_energy": "S 100%", "motion": "stretches Pd–S"}, {"frequency_cm-1": 273, "symmetry": "B3u (∥ a)", "relative_intensity": 100, "raman_active": false, "kinetic_energy": "S 67%, Pd 33%", "motion": "stretches Pd–S"}, {"frequency_cm-1": 328, "symmetry": "B2u (∥ b)", "relative_intensity": 16, "raman_active": false, "kinetic_energy": "S 51%, Pd 49%", "motion": "stretches Pd–S"}, {"frequency_cm-1": 341, "symmetry": "Ag", "relative_intensity": null, "raman_active": true, "kinetic_energy": "S 100%", "motion": "stretches Pd–S"}]}, "structure": {"cell": {"a": 6.782, "b": 10.663, "c": 5.6}, "sites": [["Ba", "4c", 0, 0.3496, 0.25], ["Pd", "4a", 0, 0, 0], ["S", "8g", 0.2374, 0.0965, 0.25]], "relaxed_in": "r²SCAN+rVV10", "starting_structure": "a calculated one from the Materials Project"}, "ground_state": {"method": "r²SCAN+rVV10", "program": "dft", "energy_above_hull_meV_per_atom": 15, "magnetic_order": "none"}, "notes_on_the_results": {"notes": ["The second strongest line, at 262 cm⁻¹, is 94% as strong as the strongest, so a small error could make them change places.", "The Born charges, as means over directions and each element's atoms, are 3.02 for Ba, 0.59 for Pd and −1.80 for S.", "The remaining notes are on the crystal's structure and ground state.", "In r²SCAN+rVV10, a gap as narrow as this crystal's is often half the real one, or less."]}, "run_times": {"this_property": ["r²SCAN+rVV10 finite-difference Γ-point phonons with their ground state (8 atoms, 192 k-points): 45 s on 16 vCPUs (AMD EPYC).", "r²SCAN DFPT permittivity and Born charges with their ground state (8 atoms, 192 k-points, further k-points of its own for the field's response): 39 s on 16 vCPUs (AMD EPYC).", "Together these used 22 vCPU-minutes."]}}